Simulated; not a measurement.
{"formula": "Cu3ZnGe", "space_group": "P-1", "property": "optical response and colour of a metal", "method": {"name": "r²SCAN", "program": "dft", "known_error": "In our tests on 21 metals, its reflectance near 633 nm missed the measured one by 4 percentage points in the median, but by 19 to 28 in copper, TiN and AuAl₂, and in an earlier test by 38 in VN."}, "notes": ["The spectrum is that of independent particles, without local fields or spin–orbit coupling. The free electrons' damping isn't calculated, but taken as 0.1 eV. The transitions between bands are smeared by 0.1 eV, and their lifetimes, which would smooth peaks and dips, are left out.", "A reflectance is a flat surface's at normal incidence, and the colour is that of its mirror reflection in daylight. They and ε are means over polarisations. The film is free-standing and has that mean ε, and the sunlight is AM1.5G. The sphere is far smaller than the wavelength, and a value for a range is a mean over photon energy.", "r²SCAN puts the filled d bands of Cu too high, so any transitions from them begin too low, in a true metal by some tenths of an eV.", "The lowest plasmon is taken as the first energy at which ε₁ rises through zero with an ε₂ under 2, or under 5 if that zero is sharp. The strongest peak of energy loss can lie far higher. Over 8 eV ε₁ often grazes zero, so the plasmon can be many eV wide, and another zero could have counted. Its energy hasn't been tested against measurement."], "values": {"unscreened_plasma_energy_of_free_electrons_eV": 5.67, "least_unscreened_plasma_energy_over_polarisations_eV": 4.8, "polarisation_of_plasmon_and_onset": "in the direction in which the crystal conducts best", "lowest_plasmon_eV": 14.79, "interband_onset_eV": null, "reflectance_percent": {"450 nm": 63, "550 nm": 70, "633 nm": 73, "650 nm": 73}, "permittivity_at_633_nm": {"ε1": -17, "ε2": 21}, "interband_ε2": {"0.5 eV": 95, "0.75 eV": 85, "1 eV": 59, "1.25 eV": 43, "1.5 eV": 30, "2 eV": 20, "3 eV": 9.5, "5 eV": 7.6}, "plasmonic_quality_−ε1/ε2_at_633_nm": 0.8, "colour_CIELAB": {"L*": 87, "a*": 0, "b*": 5, "C*": 5}, "sunlight_absorbed_by_an_opaque_piece_percent": 27, "daylight_through_a_10_nm_film_percent": 22, "width_of_hyperbolic_range_eV": 0.0, "absorption_of_a_small_sphere_in_water_um2_per_um3": {"400 to 700 nm": 16, "700 to 1350 nm": 2.9}, "mean_interband_ε2_from_800_to_2500_nm": 61}, "structure": {"cell": {"a": 4.459, "b": 4.853, "c": 6.797, "alpha": 86.84, "beta": 85.05, "gamma": 65.63}, "sites": [["Cu", "2i", 0.0115, 0.1922, 0.361], ["Cu", "2i", 0.2935, 0.4394, 0.9132], ["Cu", "2i", 0.4499, 0.2675, 0.5509], ["Zn", "2i", 0.1256, 0.6518, 0.2729], ["Ge", "2i", 0.4212, 0.8944, 0.8143]], "relaxed_in": "r²SCAN", "starting_structure": "a calculated one from the Alexandria database"}, "ground_state": {"method": "r²SCAN", "program": "dft", "energy_above_hull_meV_per_atom": 84, "magnetic_order": "none"}, "notes_on_the_results": {"notes": ["The free electrons' plasma energy is 5.67 eV (6.3 at 35° from b, 5.8 at 54° from a and 4.8 at 14° from c). The plasmon is given for light polarised in the direction in which the crystal conducts best. With the transitions between bands, the lowest plasmon lies at 14.79 eV, where that polarisation's ε₁ rises through zero and ε₂, with the free electrons' part, is 0.98.", "For light polarised in the direction in which the crystal conducts best, the ε₂ of the transitions between bands is already over 1 at 0.3 eV, the lowest energy that is looked at, so no onset is given. A clear window, in which it stays under 1 just above the plasmon, is looked for only where the plasmon lies under 5 eV.", "At 633 nm, depending on the polarisation, the reflectance runs from 69 to 75%, a contrast of 5 points by the unrounded values.", "The absorption of a small sphere of it in water has no strong, clear peak between 0.5 and 5 eV, but rises to 71 μm² per μm³ by 5 eV. The sphere's plasmon needs ε₁ near −3.5 and a small ε₂."]}, "run_times": {"this_property": ["r²SCAN single point with independent-particle optics (10 atoms, 480 k-points, 120-point k-mesh for the optics, 128 bands, k·p interpolation between the k-points): 89 s on 16 vCPUs (Intel Xeon)."]}}